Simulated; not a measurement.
{"formula": "Ni(SO4)2", "space_group": "R3", "property": "Bader charges", "method": {"name": "r²SCAN+U (U = 2.4 eV on Ni), with Bader's analysis of the density", "program": "our DFT code", "known_error": "In our tests on over 100 crystals, our DFT code's and VASP's mean charges of an element differed by 0.01 e in the median, and by about 0.3 e at most, in perchlorates, where our DFT code's match a calculation with all the electrons."}, "notes": ["Sites are numbered by element in the order of the structure's list, and are given only where an element's atoms differ by 0.05 e or more.", "A Bader charge is not an oxidation state: in a salt it's usually smaller, and in an alloy it also counts how the atoms share the space.", "Our own script averages the atoms' charges, and gives any maximum of the density on a bond between two like atoms of a non-metal or metalloid to those atoms.", "The remaining notes are on the crystal's structure and ground state.", "In our tests on oxides, the gap in r²SCAN with a U missed measured ones by 0.5 eV on average, and was about as often too wide as too narrow.", "r²SCAN+U can choose the wrong magnetic order, or give one to a crystal that really has none."], "values": {"mean_charges_e": {"Ni": 1.52, "S": 4.1, "O": -1.22}, "charges_of_unlike_sites_e": {"O1": -1.37, "O2": -1.35, "O3": -1.21, "O4": -1.34, "O5": -0.96, "O6": -0.94, "O7": -1.36, "O8": -1.18}, "mean_basin_volumes_Å3": {"Ni": 8.7, "S": 3.5, "O": 15.7}}, "structure": {"cell": {"a": 8.254, "c": 22.818}, "sites": [["Ni", "3a", 0, 0, 0], ["Ni", "3a", 0, 0, 0.2023], ["Ni", "3a", 0, 0, 0.5119], ["S", "9b", -0.0022, 0.7113, 0.1068], ["S", "9b", 0.0337, 0.3664, 0.2698], ["O", "9b", 0.0063, 0.7968, 0.0507], ["O", "9b", 0.0509, 0.2178, 0.9456], ["O", "9b", 0.0903, 0.234, 0.56], ["O", "9b", 0.0883, 0.2298, 0.2534], ["O", "9b", 0.1447, 0.4698, 0.3226], ["O", "9b", 0.1642, 0.7311, 0.4359], ["O", "9b", 0.1889, 0.7561, 0.8191], ["O", "9b", 0.1865, 0.7432, 0.1231]], "relaxed_in": "r²SCAN+U (U = 2.4 eV on Ni)", "starting_structure": "a calculated one from the Materials Project"}, "ground_state": {"method": "r²SCAN+U", "program": "our DFT code", "energy_above_hull_meV_per_atom": 165, "magnetic_order": "ferrimagnetic"}, "notes_on_the_results": {"notes": ["The basins leave out 5% of the cell, where the density is under 0.001 electrons per bohr³."]}, "run_times": {"this_property": ["Our DFT code, r²SCAN+U single point with Bader charges (33 atoms, 98 k-points, spin-polarised): 47 s on 16 vCPUs (AMD EPYC)."]}}